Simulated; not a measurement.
{"formula": "Gd2ZnO4", "space_group": "C2/m", "property": "lattice thermal conductivity", "of": {"temperature_K": 600}, "method": {"name": "the phonons' Boltzmann equation with three-phonon, four-phonon and isotope scattering but none by spins, and wave-like tunnelling between branches, on forces from r²SCAN", "program": "The DFT code, phono3py 4.13 and FourPhonon 1.3, with our own scripts for the force constants", "known_error": "In our tests near 300 K, some in PBEsol, crystals that were too anharmonic for this method or had imaginary modes came out at 0.3 to 4 times the measured value."}, "notes": ["The crystal is taken as perfectly ordered, and any mixing of its elements on one kind of site, as in a solid solution, would usually lower the conductivity, and greatly if their masses differ widely.", "The forces are those of the antiferromagnetic state that was calculated, at 0 K. Heat that the spins carry is left out, and so is their scattering of phonons. That scattering would lower the lattice's part, above all where the spins are disordered. In our test at 300 K, MnF₂, MnO and MnTe, and NiO and Fe₂O₃ with a U, came out at 0.7 to 1.4 times their measured conductivities, but Cr₂O₃ at 3.4 times.", "An element's sites are numbered in the order in which the structure lists them.", "Wavevectors q are in the reciprocal axes of the conventional cell.", "The remaining notes are on the crystal's structure and ground state.", "The gap in r²SCAN is typically 20 to 30% too narrow, by our tests.", "r²SCAN can choose the wrong magnetic order, or give one to a crystal that really has none."], "caution": "Some of these results are doubtful; see the notes after them.", "values": {"conductivity_W_per_m_K": null}, "structure": {"cell": {"a": 13.507, "b": 3.605, "c": 9.823, "beta": 120.53}, "sites": [["Gd", "4i", 0.1136, 0, 0.4515], ["Gd", "4i", 0.3444, 0, 0.1867], ["Zn", "4i", 0.3458, 0, 0.7865], ["O", "4i", 0.0796, 0, 0.6546], ["O", "4i", 0.2551, 0, 0.3655], ["O", "4i", 0.2966, 0, 0.9298], ["O", "4i", 0.4525, 0, 0.7212]], "relaxed_in": "r²SCAN", "starting_structure": "a guess, made by putting other elements into another crystal's structure, and relaxing or resizing it with learned potentials"}, "ground_state": {"method": "r²SCAN", "program": "dft", "energy_above_hull_meV_per_atom": 53, "magnetic_order": "antiferromagnetic", "kind_of_order_is_decided_in_this_method": false}, "notes_on_the_results": {"notes": ["The conductivity isn't settled, since at 600 K the calculated widths of its phonons are on average 30.3% of their frequencies, counting none as over 100%, and we trust this perturbation theory only up to 8%. Without four-phonon scattering, whose calculated rates are unsure once they are so high, the mean width would be 14.3%. The fitted force constants give no imaginary phonon.", "The solution itself came to 0.82 W/(m K), as a mean over directions. That and the figures below may be far off, and count as no values. In our tests, crystals that were too anharmonic mostly came out at 0.4 to 0.9 times their measured conductivities, but CuI at 4 times. The force constants were fitted to the forces in 50 randomly displaced supercells, with Born charges found by perturbation theory with PBEsol, on the crystal as relaxed in that.", "By direction, the solution came to 0.90 W/(m K) along a, 0.69 along b and 0.92 along c, and its principal values are 0.69, 0.82 and 0.94. The lowest lies along b.", "The heat capacity is 2.67 MJ/(m³ K). In displacements as large as classical thermal motion's, the cubic forces are 22% of the harmonic ones. The strongest bonds set that figure, which says little of a loosely held atom. Over all the modes, most of which carry little heat, the phonons' widths are on average 30.3% of their frequencies, and would be 14.3% without four-phonon scattering. Four-phonon collisions make 44% of the scattering of those that carry the heat.", "Half of the heat is carried by phonons below 128 cm⁻¹, and nine tenths below 485, in a spectrum that reaches 719. Half is carried by free paths of over 0.59 nm, in modes that hold 2.6% of the heat capacity. Half is carried by phonons that are faster than 2.1 km/s, and half by those that live longer than 0.28 ps. These medians follow whichever modes still carry the heat, so more scattering can raise them.", "By frequency, in steps of 100 cm⁻¹ from zero, the shares of the heat are 43, 23, 5, 11, 9 and 5%, with 3% above 600. By branch, counted from the lowest at each wavevector, the first 6 carry 3, 31, 2, 3, 2 and 2%, and the other 36 together 58%.", "These are the 8 modes with the largest shares of the heat on this mesh of 450 wavevectors, each with its number of equivalent wavevectors, its frequency, speed and lifetime, and their joint share: branch 2 at q = (1/3, 0, 0), ×2, 30 cm⁻¹, 3.0 km/s, 26 ps, 15.7%; branch 2 at q = (0, 0, 1/5), ×2, 21 cm⁻¹, 2.8 km/s, 22 ps, 10.4%; branch 1 at q = (1/3, 0, −1/5), ×2, 22 cm⁻¹, 2.4 km/s, 5.1 ps, 2.1%; branch 2 at q = (1/3, 1/15, 0), ×4, 34 cm⁻¹, 3.1 km/s, 0.75 ps, 0.7%; branch 2 at q = (0, 1/15, 1/5), ×4, 29 cm⁻¹, 2.8 km/s, 0.84 ps, 0.7%; branch 4 at q = (1/3, 0, −1/5), ×2, 53 cm⁻¹, 6.0 km/s, 0.23 ps, 0.6%; branch 2 at q = (1/3, 1/15, −1/5), ×4, 29 cm⁻¹, 2.8 km/s, 0.66 ps, 0.6%; branch 2 at q = (1/3, 0, −1/5), ×2, 28 cm⁻¹, 2.9 km/s, 0.77 ps, 0.4%. The modes nearest Γ also stand for the longer waves that the mesh misses, so their shares, and those of the lowest frequencies, depend on the mesh. The four-phonon rates are sampled at random, so the lifetime and share of a mode that is scattered mostly that way can be far off.", "It would be 70% higher without four-phonon scattering, the same with one isotope of each element, and the same by relaxation times, which treat every collision as resisting the flow. Tunnelling between modes gives 67% of it, or 0.55 W/(m K), which is left out of the shares of the heat above. Our own correction for the longest sound waves, which phono3py's mesh samples poorly, gives 5% of the conductivity. In grains of 100 nm, whose walls scatter every phonon, it is 0.78 W/(m K), or 95% as much. Of the heat in those grains, tunnelling aside, half is carried below 150 cm⁻¹ and nine tenths below 497, and the lowest three branches carry 25%. With the bulk crystal's tunnelling, the conductivity within such a grain is 0.85 W/(m K) along a, 0.69 along b and 0.88 along c. Tunnelling isn't calculated again for the mean values without four-phonon scattering, with one isotope of each element and in grains, but is held at 0.55 W/(m K).", "By the fitted force constants, the lowest optical mode at Γ is 41 cm⁻¹, moving the atoms mostly along b, with 78% of its kinetic energy on Zn and 19% on Gd (14% on Gd1); and the lowest mode of the waves that double the cell, at q = (0, 0, 1/2), is 30 cm⁻¹, moving the atoms mostly along b, with 64% of its kinetic energy on Zn and 31% on Gd (18% on Gd2 and 13% on Gd1). Under 40 cm⁻¹ the fit can be off by tens of cm⁻¹, and can hide a weak instability.", "At 600 K its phonons are strongly damped. Heat then also shifts their frequencies, which is left out, and can change the value by a third or more.", "A separate calculation of its harmonic spectrum, by frozen waves, found no imaginary mode at its own wavevectors.", "The remaining notes are on the crystal's structure and ground state.", "The magnetic order is undecided, since the lowest states are too close to rank with confidence."]}, "run_times": {"this_property": ["Drawing of randomly displaced supercells: 2 s on 4 vCPUs (Intel Xeon).", "r²SCAN single point, 54 runs (spin-polarised): from 30 s (84 atoms, 4 k-points) to 2.0 min (140 atoms, 4 k-points) on 16 vCPUs (AMD EPYC), summing to 52 min.", "PBEsol single point (28 atoms, 24 k-points, spin-polarised): 18 s on 4 vCPUs (AMD EPYC).", "PBEsol single point (28 atoms, 108 k-points, spin-polarised): 23 s on 16 vCPUs (AMD EPYC).", "PBEsol relaxation (28 atoms, 24 k-points, spin-polarised, 6 steps): 11 s on 16 vCPUs (AMD EPYC).", "PBEsol single point with band energies, 3 runs (28 atoms, 108 k-points, spin-polarised): from 21 s (bands at 6 k-points) to 48 s (bands at 71 k-points) on 16 vCPUs (AMD EPYC), summing to 90 s.", "PBEsol DFPT permittivity and Born charges with their ground state (28 atoms, 42 k-points, 128-point k-mesh for the field's response in a reduced basis, spin-polarised): 9.5 min on 16 vCPUs (AMD EPYC).", "phono3py and FourPhonon, phonon Boltzmann transport with three-phonon scattering and randomly sampled four-phonon processes, after a fit of force constants to given forces (14 atoms, 450 three-phonon q-points): 3.9 min on 16 vCPUs (Intel Xeon).", "Together these used 18 vCPU-hours."]}}